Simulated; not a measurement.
{"formula": "Y6NbO12", "space_group": "R-3", "property": "a calculation that gave no result", "of": {"calculation": "the phonons' Boltzmann equation", "settings": {"functional": "r2SCAN", "temperature": 300, "grain": 100}}, "method": {"name": "the phonons' Boltzmann equation, for the crystal as relaxed in r²SCAN", "program": "dft"}, "notes": ["The remaining notes are on the crystal's structure and ground state.", "Without a U, r²SCAN can turn an insulating oxide or halide with moments into a metal.", "r²SCAN can give a metal moments that are too large, or that the real one lacks, and can choose the wrong order."], "structure": {"cell": {"a": 9.782, "c": 9.305}, "sites": [["Y", "18f", 0.0492, 0.2603, 0.6498], ["Nb", "3a", 0, 0, 0], ["O", "18f", 0.0363, 0.2231, 0.4004], ["O", "18f", 0.0399, 0.1922, 0.889]], "relaxed_in": "r²SCAN", "starting_structure": "a calculated one from the Alexandria database"}, "ground_state": {"method": "r²SCAN", "program": "dft", "energy_above_hull_meV_per_atom": 30, "magnetic_order": "ferromagnetic"}, "notes_on_the_results": {"notes": ["The conductivity isn't settled, since in 2 of the first 2 pairs of displaced supercells the electrons settled with other magnetic moments than the crystal's at rest. The supercells have other k-points and another smearing than the ground state, which can change a metal's moments too.", "The remaining notes are on the crystal's structure and ground state.", "The ground state's Fermi level lies about 0.1 eV below a gap of about 3.9 eV, with 1 hole between them for every 19 atoms."]}, "run_times": {"this_calculation": ["Drawing of randomly displaced supercells: 2 s on 4 vCPUs (AMD EPYC).", "r²SCAN single point, 4 runs (spin-polarised): from 48 s (57 atoms, 3×3×3 k-mesh) to 1.9 min (95 atoms, 18 k-points) on 16 vCPUs (AMD EPYC), summing to 5.3 min.", "Together these used 85 vCPU-minutes."]}}